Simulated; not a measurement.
{"series": "Loss of H from MH2(OtBu) as a radical, in the gas", "what_changes": "the central atom, M", "about": "These values are gathered from the members' own records, and the series may have further members that aren't given here. A pair of members is compared in the methods that have both. The methods disagree on it if two put it in opposite orders, each by more than any stated margin, and it's otherwise too close to tell if one is within that margin. Signs are counted likewise. A percentage is null where the mean size is within the margin. Agreement between methods doesn't show that they're right.", "quantities": [{"quantity": "the reaction's enthalpy at 298 K, in kJ/mol", "methods_and_checks": ["Single points, in Gaussian bases, on PBE0-D3(BJ) structures, with shared vibrational and spin–orbit terms. CCSD(T) is in a triple-zeta basis, with MP2's correction to quadruple zeta. A member may never have been made. The check that follows covers only the members that are marked as within it. On 36 measured main-group bond enthalpies (nearly all to H, halogens or alkyls, and none of them to Ga or In), ωB97M-V is off by a mean of 10 kJ/mol (3.1%), and passes the marks that were set beforehand."], "members": [{"member": "BH2(OtBu)", "ωB97M-V": 435.7, "PBE0-D3(BJ)": 412.4, "r²SCAN-D4": 409.3, "ωB97M(2)": 432.4, "CCSD(T)": 431.4}, {"member": "AlH2(OtBu)", "ωB97M-V": 359.8, "PBE0-D3(BJ)": 331.4, "r²SCAN-D4": 334.7, "ωB97M(2)": 354.8, "CCSD(T)": 354.8}, {"member": "GaH2(OtBu)", "ωB97M-V": 329.8, "PBE0-D3(BJ)": 314.8, "r²SCAN-D4": 316.6, "ωB97M(2)": 331.3, "CCSD(T)": 335.3}], "agreement": {"margin": 4.0, "all methods": {"on_each_member's_sign": {"agree": 3, "disagree": 0}, "on_each_pair's_order": {"agree": 3, "disagree": 0}}, "PBE0-D3(BJ) against ωB97M-V": {"on_each_member's_sign": {"agree": 3, "disagree": 0}, "on_each_pair's_order": {"agree": 3, "disagree": 0}, "mean_difference": -22.2, "mean_absolute_difference_as_percent_of_the_mean_size": 5.9, "mean_absolute_difference_in_changes_between_members_as_percent_of_their_mean_size": 12.7}, "r²SCAN-D4 against ωB97M-V": {"on_each_member's_sign": {"agree": 3, "disagree": 0}, "on_each_pair's_order": {"agree": 3, "disagree": 0}, "mean_difference": -21.6, "mean_absolute_difference_as_percent_of_the_mean_size": 5.7, "mean_absolute_difference_in_changes_between_members_as_percent_of_their_mean_size": 12.5}, "ωB97M(2) against ωB97M-V": {"on_each_member's_sign": {"agree": 3, "disagree": 0}, "on_each_pair's_order": {"agree": 3, "disagree": 0}, "mean_difference": -2.27, "mean_absolute_difference_as_percent_of_the_mean_size": 0.9, "mean_absolute_difference_in_changes_between_members_as_percent_of_their_mean_size": 6.1}, "CCSD(T) against ωB97M-V": {"on_each_member's_sign": {"agree": 3, "disagree": 0}, "on_each_pair's_order": {"agree": 3, "disagree": 0}, "mean_difference": -1.27, "mean_absolute_difference_as_percent_of_the_mean_size": 1.3, "mean_absolute_difference_in_changes_between_members_as_percent_of_their_mean_size": 9.9}}}, {"quantity": "the length of the bond that breaks, in Å", "methods_and_checks": ["Relaxed in PBE0-D3(BJ), in the DFT code. On 33 measured gas-phase bond lengths, PBE0-D3(BJ) is off by a mean of 0.009 Å (0.5%), and passes the marks that were set beforehand."], "members": [{"member": "BH2(OtBu)", "PBE0-D3(BJ)": 1.201}, {"member": "AlH2(OtBu)", "PBE0-D3(BJ)": 1.584}, {"member": "GaH2(OtBu)", "PBE0-D3(BJ)": 1.549}]}]}